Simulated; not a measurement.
{"subject": "Diffusion of one W adatom on Pt(111) under 1.5% of biaxial tension", "series": ["Adatoms on Pt(111) under 1.5% of biaxial tension, in which the adatom changes", "W adatoms on Pt(111), under strain, in which the biaxial strain changes"], "substrate": "The cell has Pt₆₄ and one adatom, in 11.25 × 11.25 Å at 60°, and is 22.3 Å high. It was cut from the fcc crystal (a = 3.918 Å in PBEsol), with close-packed rows along x, and its lowest 32 atoms are held. The clean slab was relaxed in each semilocal method, also from one random shake, which found nothing lower by over 0.02 eV. No other reconstruction was tried, whatever the real face does.", "method": {"PBEsol": "Plane-wave PAW in the DFT code, with a cutoff of 420 eV (the middle of a smooth one), 3 × 3 k-points centred on Γ, Gaussian smearing of 0.15 eV extrapolated to zero, and a dipole correction. Spin is collinear, with a free moment. Each site and saddle is converged to 0.03 eV/Å on DFT's own forces, and each saddle's DFT curvature along its path is negative or nearly zero, unless a doubt says otherwise. Forces had an SCF tolerance of 1e-6 eV an atom, which is looser than the default. Each energy had the default, and the program's search for lower electronic states. In a magnetic slab that search keeps the order of the slab's moments.", "r²SCAN+rVV10": "Converged in the same way at its own lattice constant (+0.2%), with a cutoff of 570 eV. Its points began at PBEsol's, and it had no search of its own for other sites or paths.", "RPBE": "Converged in the same way at its own lattice constant (+1.9%), with a cutoff of 420 eV. Its points began at PBEsol's, and it had no search of its own for other sites or paths.", "search": "The learned potential PET-MAD-S v1.6.0 and then PET-OMAD-S v1.0.0, corrected to this case's 22 PBEsol points, proposed the structures. From 6 unlike places it found 2 sites and traced 2 paths between sites, and 4 exchanges with one surface atom, of which DFT followed the lowest if it came within about 0.6 eV of the hops. Every energy here is DFT's, but which sites a saddle joins, and the stability of each point in other directions, rest on that corrected potential.", "left_out": "The energies have no zero-point or thermal part, and no spin–orbit coupling. The cell is neutral, and the surface has no defects but those named."}, "known_errors": ["No measurement on a strained, capped, alloyed or partly covered metal was compared. Against 87 measured barriers on flat faces, mostly of metals, r²SCAN+rVV10's median error is 26% (0.08 eV), more often too high than too low, which misses our mark of 20%. Between cases that share an adatom or a substrate and differ by over 0.1 eV, it has the right order in 169 of 186 pairs, with a mean error of 47% of the mean difference. The measurements have errors too, and those of different laboratories sometimes differ severalfold. On the 67 that all three have, the median errors are 25% in r²SCAN+rVV10, 26% in PBEsol and 19% in RPBE.", "Against 26 measured adsorption energies of metal atoms, nearly all on metals, r²SCAN+rVV10's median error is 26% (0.53 eV; always guessing the measured median gives 15%), and it binds too strongly in 21. That misses our mark of 10%.", "A harder search from other starts, begun on another potential, was made for 24 random cases of this sort. It changed none of 31 barriers by over 0.03 eV, and 2 more had a value in only one of the searches. Rearranged structures are only met by chance, and it met one over 0.1 eV below the usual search's lowest in 1 of those cases. In one its lowest site was 1.6 eV (20%) higher.", "In 15 random cases on flat metals, two more layers with a finer k-mesh and more vacuum changed barriers by a mean of 0.01 eV (2% of their mean size) and at most 0.03 eV, and adsorption energies by a mean of 0.04 eV (1% or less of their mean size) and at most 0.14 eV. In 1 case the larger cell gave no barrier. In one more the two cells' lowest sites were unlike structures, 2.8 eV apart.", "In 11 random cases on flat metals, a wider cell changed barriers by a mean of 0.01 eV (3% of their mean size) and at most 0.07 eV, and adsorption energies by a mean of 0.04 eV (1% of their mean size) and at most 0.11 eV. In one more the two cells' lowest sites were unlike structures, 1.1 eV apart."], "meanings": "An adsorption energy is from the clean slab and the free atom, and is negative where the atom binds. A barrier for hopping is the highest saddle on the lowest route that was found from the adatom's lowest site to a copy of it, less that site's energy. A structure counts as rearranged, and not as a site, if an atom of the slab has left its place, or if the adatom lies over 2 Å below where it would touch the slab from above (by covalent radii). In an exchange the adatom takes a surface atom's place, and that atom becomes the adatom. Its barrier also counts from the lowest site.", "doubts": ["Some of these results are doubtful; see the notes after them."], "energies_eV": {"barrier for hopping, in the easiest direction": {"PBEsol": 0.545, "r²SCAN+rVV10": 0.553, "RPBE": 0.479}, "barrier for exchange with a surface atom": {"PBEsol": 0.83, "r²SCAN+rVV10": 0.713, "RPBE": 0.507}, "adsorption energy": {"PBEsol": -7.446, "r²SCAN+rVV10": -6.666, "RPBE": -6.231}, "energy after an exchange, from the adatom's lowest site": {"PBEsol": -1.905}}, "agreement_between_methods": ["The barrier for hopping spans 0.074 eV among these 3 methods, or 14% of their mean size.", "The adsorption energy spans 1.215 eV among these 3 methods, or 18% of their mean size.", "Of the easiest hop and exchange, the easiest hop is lower in PBEsol, r²SCAN+rVV10 and RPBE.", "They agree on the sign of each energy that more than one of them gives."], "rates_per_second": {"about": "At 25, 100, 250 and 400 °C, for crossing one copy of that saddle from the site that its barrier counts from, by transition-state theory with no tunnelling or recrossing. Every method takes PBEsol's prefactors, which treat the adatom alone, on a held slab, as a quantum harmonic oscillator. The prefactors haven't been checked against measurements, and an error of 0.1 eV in a barrier changes a rate 49-fold at 25 °C and 5.6-fold at 400 °C.", "hopping, in the easiest direction": {"prefactor": "4.2e12, 4.2e12, 4.1e12, 4.1e12 (from vibrations of 4.6, 4.6 and 5.3 THz at the site, and 5.0 and 5.4 THz across the saddle)", "PBEsol": "2.6e3, 1.8e5, 2.3e7, 3.4e8", "r²SCAN+rVV10": "1.9e3, 1.4e5, 2.0e7, 3.0e8", "RPBE": "3.4e4, 1.4e6, 1.0e8, 1.1e9", "fastest_over_slowest": "18, 10, 5.2, 3.6"}, "exchange with a surface atom": {"prefactor": "4.2e12, 4.2e12, 4.1e12, 4.1e12 (assumed to be that for hopping in the easiest direction, so these rates may be tenfold off or more)", "PBEsol": "3.9e-2, 2.6e1, 4.2e4, 2.5e6", "r²SCAN+rVV10": "3.7e0, 9.8e2, 5.6e5, 1.9e7", "RPBE": "1.1e4, 5.9e5, 5.4e7, 6.6e8", "fastest_over_slowest": "2.9e5, 2.3e4, 1.3e3, 2.6e2"}}, "routes_in_PBEsol": {"barrier for hopping, in the easiest direction": "Routes of this height span the whole plane. On the corrected potential one of them has 2 moves, of 1.6 and 1.6 Å, and advances by (-1.4, -2.4) Å.", "barrier for exchange with a surface atom": "On the corrected potential the Pt atom that is pushed out ends 3.0 Å from where the adatom was."}, "sites_and_saddles_in_PBEsol": {"lowest site": {"place": "an fcc hollow (above no atom of the second layer)", "nearest_neighbours_A": "3 Pt at 2.32", "height_over_the_clean_slab's_outermost_atom_A": 1.47, "most_displaced_atom_of_the_slab": "Pt, by 0.31 Å", "adatom's_Bader_charge_e": 1.05, "adatom's_Hirshfeld_moment_muB": 0.0, "change_in_the_work_function_eV": -0.79, "atoms_around_the_adatom_A": "W 0.00 0.00 0.00; Pt -1.64 -0.95 -1.33; Pt 1.64 -0.95 -1.33; Pt 0.00 1.90 -1.33; Pt 2.83 1.63 -1.45; Pt -2.83 1.63 -1.45; Pt 0.00 -3.27 -1.45; Pt 1.38 0.80 -3.60; Pt -1.38 0.80 -3.61; Pt 0.00 -1.59 -3.61"}, "saddle of the hop": {"energy_over_the_lowest_site_eV": 0.545, "place": "a bridge", "nearest_neighbours_A": "2 Pt at 2.30, 1 Pt at 2.59, 1 Pt at 2.61", "height_over_the_clean_slab's_outermost_atom_A": 1.5, "most_displaced_atom_of_the_slab": "Pt, by 0.36 Å", "adatom's_Bader_charge_e": 1.04, "adatom's_Hirshfeld_moment_muB": 0.0, "change_in_the_work_function_eV": -0.79, "adatom's_rough_share_of_the_motion_along_the_path": 0.68, "atoms_around_the_adatom_A": "W 0.00 0.00 0.00; Pt -0.87 1.52 -1.48; Pt 0.88 -1.52 -1.48; Pt -1.97 -1.14 -1.23; Pt 1.98 1.14 -1.25; Pt 0.71 0.41 -3.63; Pt -0.69 -3.74 -1.50; Pt -3.58 1.27 -1.50; Pt 0.74 3.75 -1.51; Pt 3.62 -1.24 -1.51"}, "saddle of the exchange": {"energy_over_the_lowest_site_eV": 0.83, "nearest_neighbours_A": "1 Pt at 2.28, 2 Pt at 2.29, 1 Pt at 2.56", "height_over_the_clean_slab's_outermost_atom_A": 0.55, "most_displaced_atom_of_the_slab": "Pt, by 0.67 Å", "adatom's_Bader_charge_e": 1.27, "adatom's_Hirshfeld_moment_muB": 0.0, "change_in_the_work_function_eV": -0.26, "adatom's_rough_share_of_the_motion_along_the_path": 0.54, "atoms_around_the_adatom_A": "W 0.00 0.00 0.00; Pt 0.00 -2.26 -0.35; Pt -1.96 1.13 -0.35; Pt 1.96 1.13 -0.35; Pt 0.00 0.00 -2.56; Pt -2.76 -1.60 -0.50; Pt 2.77 -1.60 -0.50; Pt 0.00 3.19 -0.50; Pt -1.39 -2.41 -2.75; Pt -2.78 0.00 -2.75; Pt 1.39 -2.41 -2.75; Pt -1.39 2.41 -2.75; Pt 2.79 0.00 -2.75; Pt 1.40 2.41 -2.75"}, "end of the exchange": {"energy_over_the_lowest_site_eV": -1.905, "nearest_neighbours_A": "1 Pt at 2.38, 2 Pt at 2.63, 1 Pt at 2.64, 2 Pt at 2.65, 2 Pt at 2.76", "height_over_the_clean_slab's_outermost_atom_A": -0.06, "most_displaced_atom_of_the_slab": "Pt, by 2.28 Å, with its neighbours 1 W at 2.38 Å", "place": "in the place of the atom that it pushed out", "adatom's_Bader_charge_e": 1.43, "adatom's_Hirshfeld_moment_muB": 0.0, "change_in_the_work_function_eV": -0.43, "atoms_around_the_adatom_A": "W 0.00 0.00 0.00; Pt 0.00 -1.44 1.89; Pt 1.38 2.24 0.10; Pt -1.38 2.24 0.10; Pt 0.00 1.52 -2.16; Pt -1.36 -0.90 -2.09; Pt 1.36 -0.90 -2.09; Pt -2.75 -0.13 0.10; Pt 2.75 -0.13 0.10; Pt 1.50 -2.62 0.10; Pt -1.50 -2.62 0.10; Pt -2.82 1.52 -2.16; Pt 2.82 1.52 -2.16; Pt 0.00 -3.35 -2.13"}, "other site 1": {"energy_over_the_lowest_site_eV": 0.156, "place": "an hcp hollow (above an atom of the second layer)", "nearest_neighbours_A": "3 Pt at 2.32", "height_over_the_clean_slab's_outermost_atom_A": 1.43, "most_displaced_atom_of_the_slab": "Pt, by 0.31 Å", "adatom's_Bader_charge_e": 1.06, "adatom's_Hirshfeld_moment_muB": 0.0, "change_in_the_work_function_eV": -0.77, "atoms_around_the_adatom_A": "W 0.00 0.00 0.00; Pt -1.65 0.96 -1.32; Pt 0.00 -1.91 -1.32; Pt 1.66 0.96 -1.32; Pt 0.00 0.00 -3.50; Pt -2.82 -1.63 -1.41; Pt 0.00 3.26 -1.41; Pt 2.83 -1.63 -1.41"}}, "clean_surface": {"work_function_eV": {"PBEsol": 5.78, "r²SCAN+rVV10": 5.76, "RPBE": 5.51}, "top_layer's_d_band_centre_from_the_Fermi_level_eV": {"PBEsol": {"Pt": -2.26}}, "largest_Hirshfeld_moment_of_an_atom_muB": {"PBEsol": 0.0, "r²SCAN+rVV10": 0.37, "RPBE": 0.0}}, "free_atom": {"moment_muB": {"PBEsol": 6.0, "r²SCAN+rVV10": 6.0, "RPBE": 6.0}, "note": "Each is that method's lowest state, while the real atom has 4 unpaired electrons (by ASE's table)."}, "notes_on_the_results": {"doubts": ["For the clean slab, the program warned in RPBE that it couldn't rule out a lower magnetic state.", "The clean slab is magnetic in r²SCAN+rVV10 (up to 0.37 μB on an atom), but not in PBEsol and RPBE. That magnetism may be an error of the functional, which its values then carry."]}, "run_times": ["r²SCAN+rVV10 relaxation of a bulk metal in the DFT code (1 atoms): 10 s on 8 vCPUs (AMD EPYC).", "r²SCAN+rVV10 relaxation of a clean slab (64 atoms): 1,357 s on 16 vCPUs (AMD EPYC).", "PBEsol relaxation of a bulk metal in the DFT code (1 atoms): 7 s on 8 vCPUs (AMD EPYC).", "PBEsol relaxation of a clean slab, 2 runs (64 atoms): 146 to 614 s each on 16 vCPUs (Intel Xeon).", "search for sites and paths on the learned potential PET-MAD-S v1.6.0 (65 atoms): 186 s on 8 vCPUs (Intel Xeon).", "PBEsol single points that steer the search in the DFT code, 5 runs (65 atoms): 181 to 284 s each on 16 vCPUs (AMD EPYC, AMD EPYC 9755, Intel Xeon).", "search for sites and paths on the learned potential PET-OMAD-S v1.0.0, corrected to the DFT points so far, 4 runs (65 atoms): 153 to 286 s each on 8 vCPUs (AMD EPYC, Intel Xeon).", "PBEsol points that settle a minimum, and its search for lower states, in the DFT code, 3 runs (65 atoms): 410 to 639 s each on 16 vCPUs (AMD EPYC, Intel Xeon).", "PBEsol points that settle a saddle, and its search for lower states, in the DFT code, 2 runs (65 atoms): 579 to 607 s each on 16 vCPUs (AMD EPYC, Intel Xeon).", "PBEsol single point of a clean slab, with the search for lower states, in the DFT code (64 atoms): 325 s on 16 vCPUs (Intel Xeon).", "PBEsol states of a free atom in the DFT code (1 atoms): 13 s on 8 vCPUs (AMD EPYC).", "PBEsol single points for the adatom's vibrations in the DFT code, 2 runs (65 atoms): 220 to 258 s each on 16 vCPUs (AMD EPYC 9755, Intel Xeon 6975P-C).", "r²SCAN+rVV10 single point of a clean slab, with the search for lower states, in the DFT code (64 atoms): 622 s on 16 vCPUs (Intel Xeon).", "r²SCAN+rVV10 states of a free atom in the DFT code (1 atoms): 43 s on 8 vCPUs (AMD EPYC).", "r²SCAN+rVV10 points that settle a minimum, and its search for lower states, in the DFT code, 2 runs (65 atoms): 3,532 to 3,794 s each on 16 vCPUs (Intel Xeon).", "r²SCAN+rVV10 points that settle a saddle, and its search for lower states, in the DFT code, 2 runs (65 atoms): 3,169 to 4,138 s each on 16 vCPUs (Intel Xeon).", "RPBE relaxation of a bulk metal in the DFT code (1 atoms): 8 s on 8 vCPUs (AMD EPYC).", "RPBE relaxation of a clean slab, 2 runs (64 atoms): 55 to 2,091 s each on 16 vCPUs (AMD EPYC, Intel Xeon).", "RPBE single point of a clean slab, with the search for lower states, in the DFT code (64 atoms): 738 s on 16 vCPUs (AMD EPYC).", "RPBE states of a free atom in the DFT code (1 atoms): 13 s on 8 vCPUs (AMD EPYC).", "RPBE points that settle a minimum, and its search for lower states, in the DFT code, 2 runs (65 atoms): 467 to 2,027 s each on 16 vCPUs (AMD EPYC, Intel Xeon).", "RPBE points that settle a saddle, and its search for lower states, in the DFT code, 2 runs (65 atoms): 581 to 1,190 s each on 16 vCPUs (AMD EPYC, Intel Xeon)."]}